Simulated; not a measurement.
{"formula": "CaTaO2N", "space_group": "Pmc2_1", "property": "electronic permittivity and Born charges", "method": {"name": "HSE06 perturbation theory, with the ions held, on the structure from r²SCAN", "program": "dft", "known_error": "In our tests of HSE06 on 19 crystals without moments, the electronic permittivity was typically 2% from the measured one, and at worst 35% too low."}, "notes": ["The indices and the reflectance, at normal incidence, hold well below the gap and above the vibrations, and the polarisability is by Clausius and Mossotti's relation. A single permittivity is a mean over directions, and the single index and the reflectance follow from the mean electronic permittivity. The principal indices are listed lowest first, and the birefringence is their spread.", "Tensors have x along a and y in the plane of a and b, and a Born tensor is that of the atom at its site's listed position, with a row for each direction of the field. An element's sites are numbered in the structure's order.", "The structure's stability wasn't tested in HSE06.", "The values leave out spin–orbit coupling.", "The remaining notes are on the crystal's structure and ground state.", "The gap in r²SCAN is typically 20 to 30% too narrow, by our tests."], "caution": "The crystal's structure or ground state is in some doubt; see the notes after the results.", "values": {"electronic_permittivity": 5.62, "refractive_index": 2.37, "principal_refractive_indices": [2.187, 2.341, 2.569], "birefringence": 0.382, "reflectance_below_the_gap": 0.165, "electronic_polarisability_Å3_per_formula_unit": 8.88, "electronic_permittivity_tensor": [[4.78, 0, 0], [0, 5.48, 0], [0, 0, 6.6]], "born_charges_e": [{"site": "Ca1", "mean": 2.45, "tensor": [[2.55, 0, 0], [0, 2.41, -0.35], [0, -0.19, 2.4]]}, {"site": "Ca2", "mean": 2.33, "tensor": [[2.41, 0, 0], [0, 2.39, 0.06], [0, -0.26, 2.2]]}, {"site": "Ta", "mean": 7.5, "tensor": [[6.51, -0.52, -0.17], [1.01, 7.37, 0.39], [-0.13, -0.83, 8.62]]}, {"site": "O1", "mean": -3.0, "tensor": [[-5.39, 0, 0], [0, -1.83, 0.08], [0, 0.26, -1.78]]}, {"site": "O2", "mean": -2.97, "tensor": [[-4.72, 0, 0], [0, -2.29, -0.07], [0, 0.2, -1.9]]}, {"site": "O3", "mean": -3.1, "tensor": [[-1.96, 0.12, -0.02], [0.15, -4.14, -1.68], [-0.03, -1.21, -3.2]]}, {"site": "N", "mean": -3.81, "tensor": [[-1.98, -0.12, -0.18], [-0.12, -3.58, -1.92], [-0.13, -3.0, -5.88]]}]}, "structure": {"cell": {"a": 7.788, "b": 5.559, "c": 5.667}, "sites": [["Ca", "2a", 0, 0.2352, 0], ["Ca", "2b", 0.5, 0.2565, 0.0825], ["Ta", "4c", 0.2543, 0.2645, 0.5469], ["O", "2a", 0, 0.329, 0.5475], ["O", "2b", 0.5, 0.1531, 0.5026], ["O", "4c", 0.2034, 0.0378, 0.2348], ["N", "4c", 0.2953, 0.4643, 0.8154]], "relaxed_in": "r²SCAN", "starting_structure": "a calculated one from the Materials Project"}, "ground_state": {"method": "r²SCAN", "program": "dft", "energy_above_hull_meV_per_atom": 1, "magnetic_order": "none"}, "notes_on_the_results": {"notes": ["The remaining notes are on the crystal's structure and ground state.", "Learned potentials relaxed some other structures of this formula and put them higher, and DFT didn't calculate them, so one may still be lower."]}, "run_times": {"this_property": ["HSE06 single point (20 atoms, 24 k-points): 18 s on 16 vCPUs (AMD EPYC).", "HSE06 DFPT permittivity and Born charges with their ground state (20 atoms, 24 k-points, further k-points of its own for the field's response): 3.0 min on 16 vCPUs (AMD EPYC).", "Together these used 53 vCPU-minutes."]}}